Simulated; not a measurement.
{"formula": "CaYIn6", "space_group": "P4/mmm", "property": "relaxed structure and formation energy", "method": {"name": "r²SCAN", "program": "dft", "known_error": "On alloys and other crystals with few anions or none in our tests, it missed measured formation enthalpies by 0.05 eV per atom and volumes by 1.5% on average. Its competing phases and elements may have used one too. Put on one zero, their energies agreed within 0.13 meV per atom in nine of ten, but about one magnetic run in fifty ended in another state."}, "notes": ["A learned potential took the relaxation's first steps, and DFT finished it. No distortion of lower symmetry was looked for, except any that an order of spins or orbitals brings, so the crystal may be unstable against one.", "The hull is built from a list of measured and predicted phases of these elements, in the same method. Most of those were relaxed by a learned potential and then loosely by DFT, which in a few left the potential's cell as it was.", "In our tests the cohesive energies of 22 transition metals missed by 0.4 eV per atom on average, and a compound carries its elements' errors in proportion.", "The states at the Fermi level are averaged over about 0.1 eV.", "A label such as In1 counts that element's sites, in the structure's order.", "Our list of phases has no other structure of this formula, so none was compared."], "structure": {"cell": {"a": 4.638, "c": 9.302}, "sites": [["Ca", "1a", 0, 0, 0], ["Y", "1b", 0, 0, 0.5], ["In", "1c", 0.5, 0.5, 0], ["In", "1d", 0.5, 0.5, 0.5], ["In", "4i", 0, 0.5, 0.2509]], "relaxed_in": "r²SCAN", "before_relaxation": {"source": "a calculated one, made by putting other elements into a structure from the Materials Project or the Crystallography Open Database and relaxing it with the learned potential PET-OMat", "space_group": "P4/mmm", "cell": {"a": 4.721, "c": 9.375}, "sites": [["Ca", "1a", 0, 0, 0], ["Y", "1b", 0, 0, 0.5], ["In", "1c", 0.5, 0.5, 0], ["In", "1d", 0.5, 0.5, 0.5], ["In", "4i", 0, 0.5, 0.255]]}}, "values": {"formation_energy_eV_per_atom": -0.467, "energy_above_hull_meV_per_atom": 20, "cohesive_energy_eV_per_atom": 3.04, "band_gap_eV": 0.0, "states_at_fermi_level_per_eV_per_atom": 0.49, "unenhanced_sommerfeld_coefficient_mJ_per_K2_per_mol_of_atoms": 1.17, "density_g_per_cm3": 6.79, "volume_Å3_per_atom": 25.01, "magnetic_order": "none", "dimensions_of_bonding": 3, "is_polar": false, "nearest_neighbours_Å": {"Ca–In": 3.28, "In–In": 3.28, "Y–In": 3.28}, "neighbours": {"Ca": "12 In (4 at 3.28 and 8 at 3.29 Å) [cuboctahedron]", "Y": "12 In at 3.28 Å [cuboctahedron]", "In1": "4 Ca at 3.28 Å and 8 In at 3.29 Å [cuboctahedron]", "In2": "8 In at 3.28 Å and 4 Y at 3.28 Å [cuboctahedron]", "In3": "2 Y at 3.28 Å, 8 In (6 at 3.28 and 2 at 3.29 Å) and 2 Ca at 3.29 Å [cuboctahedron]"}, "lowest_mixture_of_other_formulas": [{"formula": "YIn3", "space_group": "Pm-3m", "share_of_atoms": 0.5, "formation_energy_eV_per_atom": -0.528, "structure_is_from": "the Materials Project"}, {"formula": "CaIn2", "space_group": "P6_3/mmc", "share_of_atoms": 0.375, "formation_energy_eV_per_atom": -0.594, "structure_is_from": "the Materials Project"}, {"formula": "In", "share_of_atoms": 0.125}], "energy_above_that_mixture_meV_per_atom": 20}, "notes_on_the_results": {"notes": ["The formation energy is relative to fcc Ca, hcp Y (ferromagnetic in r²SCAN, unlike the real metal; the moments lower it by about 40 meV per atom) and tetragonal In.", "The relaxed crystal is itself among the listed phases, one from Alexandria.", "No moments survive from a start with parallel spins."]}, "run_times": {"relaxation_and_ground_state": ["The learned potential PET-MAD, first guess at the structure, which DFT may not use (8 atoms): 17 s on 4 vCPUs (Intel Xeon).", "r²SCAN single point, 4 runs (8 atoms): from 8 s (192 k-points, light settings) to 15 s (432 k-points) on 4 vCPUs (AMD EPYC), summing to 48 s.", "r²SCAN relaxation (8 atoms, 192 k-points, 4 steps): 16 s on 4 vCPUs (AMD EPYC).", "r²SCAN relaxation (8 atoms, 432 k-points, 4 steps): 10 s on 16 vCPUs (AMD EPYC).", "r²SCAN single point with band energies (8 atoms, 216 k-points, bands at 121 k-points): 24 s on 4 vCPUs (AMD EPYC).", "Together these used 9.7 vCPU-minutes."]}}